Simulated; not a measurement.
{"formula": "Sr3YSn6", "space_group": "R-3c", "property": "Mössbauer parameters", "of": {"nucleus": "119Sn"}, "method": {"name": "r²SCAN", "program": "dft", "known_error": "In our tests its isomer shifts missed 27 measured ones by 0.12 mm/s on average, and its splittings were typically a quarter off, and too large for tin(II)."}, "notes": ["The parameters are for atoms at rest. Velocities are for the γ ray of 23.87 keV. The splitting has the sign of eQVzz, for the excited level's tabulated quadrupole moment Q of −132 mb (Stone, IAEA, INDC(NDS)-0833, 2021).", "The isomer shift is against CaSnO₃ or SnO₂, from the density at the nucleus by a straight line that is fitted to the measured shifts of 27 sites. How well it ranks similar crystals hasn't been tested.", "Spin–orbit coupling is left out, which can move the gradients at and beside Sn. In our tests it moved some heavy elements' by next to nothing, and Bi's in Bi₂Se₃ by over half."], "structure": {"cell": {"a": 13.051, "c": 12.844}, "sites": [["Sr", "18e", 0.4335, 0, 0.25], ["Y", "6b", 0, 0, 0], ["Sn", "36f", 0.0655, 0.2138, 0.3449]], "relaxed_in": "r²SCAN", "starting_structure": "a calculated one from the Alexandria database"}, "values": {"sites": {"Sn": {"isomer_shift_mm_per_s": 2.08, "quadrupole_splitting_mm_per_s": -0.88, "Vzz_1e21_V_per_m2": 10.2, "asymmetry": 0.5, "Vzz_axis": "at 43° to its shortest bond (to Sn)"}}}, "ground_state": {"method": "r²SCAN", "program": "dft", "energy_above_hull_meV_per_atom": 69, "magnetic_order": "none"}, "notes_on_the_results": {"notes": ["By Löwdin's projections, Sn's valence shell holds 1.37 s and 2.83 p electrons, of which the p orbital along the axis of Vzz holds 0.83 electrons, and the two across it 1.00 each on average. These counts move charge from anions to cations, so they compare only between sites with like neighbours, and to about 0.03 electron. In our tests an imbalance of under 0.2 electron followed the gradient poorly. In a few test crystals an s electron was worth about +3.6 mm/s of shift, and a p electron −0.4."]}, "run_times": {"this_property": ["r²SCAN single point with electric field gradients, 2 runs (20 atoms): 18 s (175 k-points) and 30 s (320 k-points) on 16 vCPUs (Intel Xeon).", "r²SCAN single point (20 atoms, 175 k-points): 40 s on 16 vCPUs (Intel Xeon).", "Together these used 23 vCPU-minutes."]}}